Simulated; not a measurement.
{"formula": "Na2DyHoTe4", "space_group": "P2/m", "property": "relaxed structure and formation energy", "method": {"name": "r²SCAN+rVV10", "program": "our DFT code"}, "notes": ["A learned potential took the relaxation's first steps, and DFT finished it. No distortion of lower symmetry was looked for, except any that an order of spins or orbitals brings, so the crystal may be unstable against one.", "The values with spin–orbit coupling rest on a further run, with no atom moved. All the others leave it out. In our tests on six compounds, our DFT code and VASP differed by 0.01 eV per atom on average in the coupling's effect on the formation energy.", "The hull is built from a list of measured and predicted phases of these elements, in the same method. Most of those were relaxed by a learned potential and then loosely by DFT, which in a few left the potential's cell as it was.", "A label such as Na1 counts that element's sites, in the structure's order.", "The formation energy is relative to bcc Na, hcp Dy (taken without spin, though weak 5d moments would lower that metal by about 20 meV per atom in r²SCAN with 4f frozen), hcp Ho (taken without spin, though weak 5d moments would lower that metal by about 20 meV per atom in r²SCAN with 4f frozen) and trigonal Te.", "Our list of phases has no other structure of this formula, so none was compared.", "Dy and Ho are calculated as trivalent, with their 4f electrons held in the core, so those moments and levels are left out. Their PAW files are pslibrary's, regenerated with an added f projector that was set by agreement with VASP.", "Holding 4f in the core leaves false steps in formation energy from one lanthanide to the next. The energy above the hull mostly cancels these steps. A frozen 4f shell overstates the lanthanides' contraction. In our r²SCAN tests against measured cells, insulators' volumes were typically 2% too large with Pr or Nd and 1 to 2% too small with Dy to Tm, against 0.5% too large with Y, La or Lu.", "The gap in r²SCAN+rVV10 is typically 20 to 30% too narrow, by our tests.", "With spin–orbit coupling a gap in r²SCAN+rVV10 is usually too narrow, so it needn't be nearer the real one than the gap without.", "Its values with spin–orbit coupling are our DFT code's without it, plus the changes that VASP finds in r²SCAN, since our DFT code can't add it with our PAW files that hold 4f electrons in the core."], "values": {"formation_energy_eV_per_atom": -1.565, "energy_above_hull_meV_per_atom": 0, "band_gap_eV": 1.44, "gap_is_direct": true, "least_direct_gap_eV": 1.44, "density_g_per_cm3": 5.95, "volume_Å3_per_atom": 30.81, "magnetic_order_without_4f_moments": "none", "formation_energy_with_spin_orbit_eV_per_atom": -1.55, "band_gap_with_spin_orbit_eV": 1.13, "least_direct_gap_with_spin_orbit_eV": 1.13, "dimensions_of_bonding": 3, "is_polar": false, "nearest_neighbours_Å": {"Ho–Te": 3.06, "Dy–Te": 3.07, "Na–Te": 3.2}, "neighbours": {"Na1": "6 Te at 3.21 Å [NaTe₆ octahedron, angles 86 to 94°]", "Na2": "6 Te at 3.20 Å [NaTe₆ octahedron, angles 86 to 94°]", "Dy": "6 Te at 3.07 Å [DyTe₆ octahedron]", "Ho": "6 Te (2 at 3.06 and 4 at 3.07 Å) [HoTe₆ octahedron]", "Te1": "1 Ho at 3.06 Å, 2 Dy at 3.07 Å and 3 Na (2 at 3.20 and 1 at 3.21 Å)", "Te2": "2 Ho at 3.07 Å, 1 Dy at 3.07 Å and 3 Na (1 at 3.20 and 2 at 3.21 Å)"}, "lowest_mixture_of_other_formulas": [{"formula": "NaDyTe2", "space_group": "R-3m", "share_of_atoms": 0.5, "formation_energy_eV_per_atom": -1.569, "structure_is_by_analogy": true}, {"formula": "NaHoTe2", "space_group": "R-3m", "share_of_atoms": 0.5, "formation_energy_eV_per_atom": -1.561, "structure_is_by_analogy": true}], "energy_above_that_mixture_meV_per_atom": 0}, "structure": {"cell": {"a": 7.58, "b": 4.381, "c": 7.842, "beta": 108.81}, "sites": [["Na", "1a", 0, 0, 0], ["Na", "1e", 0.5, 0.5, 0], ["Dy", "1f", 0, 0.5, 0.5], ["Ho", "1g", 0.5, 0, 0.5], ["Te", "2m", 0.2458, 0, 0.7349], ["Te", "2n", 0.2562, 0.5, 0.2656]], "relaxed_in": "r²SCAN+rVV10", "before_relaxation": {"source": "a calculated one from the Alexandria database", "space_group": "P2/m", "cell": {"a": 7.65, "b": 4.42, "c": 7.992, "beta": 108.67}, "sites": [["Na", "1a", 0, 0, 0], ["Na", "1e", 0.5, 0.5, 0], ["Dy", "1f", 0, 0.5, 0.5], ["Ho", "1g", 0.5, 0, 0.5], ["Te", "2m", 0.2449, 0, 0.7316], ["Te", "2n", 0.2569, 0.5, 0.2688]]}}, "notes_on_the_results": {"notes": ["Through its 6 Te, Na1 shares edges with 6 Na, 4 Dy and 2 Ho, and corners with 6 Ho. Through its 6 Te, Na2 shares edges with 6 Na, 2 Dy and 4 Ho, and corners with 6 Dy. Through its 6 Te, Dy shares edges with 6 Na, 2 Dy and 4 Ho, and corners with 6 Na. Through its 6 Te, Ho shares edges with 6 Na, 4 Dy and 2 Ho, and corners with 6 Na.", "No moments survive from a start with parallel spins.", "The band gap is direct, at Γ. The conduction bands are as low at the zone-boundary point k = (0.5, 0.5, −0.5), to within 0.01 eV. Here k is in the reciprocal axes of the conventional cell.", "In VASP's r²SCAN, the gap with spin–orbit coupling is 1.17 eV, against 1.48 eV without it. Its band edges weren't searched for again with spin–orbit coupling, so its gap with that may be too wide."], "on_the_method": {"known_error": "On compounds with a large volume per atom in our tests, it missed measured formation enthalpies by 0.06 eV per atom and volumes by 1.7% on average. Its competing phases and elements may have used any of our builds. Put on one zero, their energies agreed within 0.13 meV per atom in nine of ten, but about one magnetic run in fifty ended in another state."}}, "run_times": {"relaxation_and_ground_state": ["The learned potential PET-OMat, first guess at the structure, which DFT may not use (8 atoms): 11 s on 4 vCPUs (AMD EPYC).", "Our DFT code, r²SCAN+rVV10 single point, 2 runs (8 atoms): 15 s (36 k-points, spin-polarised) and 17 s (144 k-points) on 4 vCPUs (Intel Xeon).", "Our DFT code, r²SCAN+rVV10 relaxation (8 atoms, 36 k-points, 6 steps): 20 s on 4 vCPUs (Intel Xeon).", "Our DFT code, r²SCAN+rVV10 single point with band energies (8 atoms, 36 k-points, bands at 108 k-points): 9 s on 16 vCPUs (Intel Xeon).", "Our DFT code, r²SCAN+rVV10 single point with band energies (8 atoms, 36 k-points, bands at 20 k-points): 21 s on 4 vCPUs (Intel Xeon)."]}}